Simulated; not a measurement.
{"formula": "PdIn", "space_group": "Pm-3m", "property": "formation and cohesive energy", "units": {"formation energy": "eV per atom", "cohesive energy": "eV per atom"}, "notes": ["These energies are for 0 K, without zero-point motion, and without spin–orbit coupling unless their method names it.", "The starting structure is a calculated one from the Materials Project, with 2 atoms in the primitive cell.", "A method without structure_from relaxed the crystal itself. Its time sums all of its runs on this crystal, with any search of magnetic orders. A method with structure_from starts from that ground state, whose runs its time leaves out, and so does one with relaxed_again_from, which then relaxes the crystal by its own method. Runs on elements and free atoms, which many crystals share, are mostly left out too. Machines differ, so like runs' times can differ severalfold. K-points are counted before symmetry."], "calculated": {"the local density approximation": [{"method": "LDA", "program": "our DFT code", "notes": ["Its PAW files were made for PBE, and in tests two programs' LDA formation energies typically differed by 0.01 eV per atom, and by 0.02 in oxides."], "values": {"formation energy": -0.541}, "vCPU_hours": 0.033, "longest_run": "Our DFT code, LDA relaxation (2 atoms, 6,912 k-points, 4 steps): 7 s on 4 vCPUs (AMD EPYC)"}], "GGAs": [{"method": "AM05", "program": "VASP 6.6.1", "values": {"formation energy": -0.541}}, {"method": "BLYP", "program": "our DFT code", "values": {"formation energy": -0.375}, "vCPU_hours": 0.032, "longest_run": "Our DFT code, BLYP relaxation (2 atoms, 5,488 k-points, 4 steps): 6 s on 4 vCPUs (AMD EPYC)", "notes_on_the_results": {"notes": ["Its formation energy is from fcc Pd (space group Fm-3m, ferromagnetic in BLYP, unlike the real metal) and tetragonal In (space group I4/mmm)."]}}, {"method": "PBE", "program": "our DFT code", "values": {"formation energy": -0.488}, "vCPU_hours": 0.032, "longest_run": "Our DFT code, PBE relaxation (2 atoms, 5,488 k-points, 4 steps): 6 s on 4 vCPUs (AMD EPYC)"}, {"method": "PBEsol", "program": "our DFT code", "values": {"formation energy": -0.532}, "vCPU_hours": 0.032, "longest_run": "Our DFT code, PBEsol relaxation (2 atoms, 6,912 k-points, 4 steps): 7 s on 4 vCPUs (AMD EPYC)"}, {"method": "revPBE", "program": "our DFT code", "values": {"formation energy": -0.473}, "vCPU_hours": 0.032, "longest_run": "Our DFT code, revPBE relaxation (2 atoms, 5,488 k-points, 4 steps): 6 s on 4 vCPUs (AMD EPYC)", "notes_on_the_results": {"notes": ["Its formation energy is from fcc Pd (space group Fm-3m, ferromagnetic in revPBE, unlike the real metal) and tetragonal In (space group I4/mmm)."]}}, {"method": "RPBE", "program": "our DFT code", "values": {"formation energy": -0.467}, "vCPU_hours": 0.032, "longest_run": "Our DFT code, RPBE relaxation (2 atoms, 5,488 k-points, 4 steps): 6 s on 4 vCPUs (AMD EPYC)", "notes_on_the_results": {"notes": ["Its formation energy is from fcc Pd (space group Fm-3m, ferromagnetic in RPBE, unlike the real metal) and tetragonal In (space group I4/mmm)."]}}], "GGAs with dispersion forces": [{"method": "BEEF-vdW", "program": "VASP 6.6.1", "values": {"formation energy": -0.481}, "notes_on_the_results": {"notes": ["Its formation energy is from fcc Pd (space group Fm-3m, ferromagnetic in BEEF-vdW, unlike the real metal) and tetragonal In (space group I4/mmm)."]}}, {"method": "optB86b-vdW", "program": "VASP 6.6.1", "values": {"formation energy": -0.5}, "notes_on_the_results": {"notes": ["Its formation energy is from fcc Pd (space group Fm-3m, ferromagnetic in optB86b-vdW, unlike the real metal) and tetragonal In (space group I4/mmm)."]}}, {"method": "optB88-vdW", "program": "VASP 6.6.1", "values": {"formation energy": -0.462}, "notes_on_the_results": {"notes": ["Its formation energy is from fcc Pd (space group Fm-3m, ferromagnetic in optB88-vdW, unlike the real metal) and tetragonal In (space group I4/mmm)."]}}, {"method": "PBE+D3", "program": "our DFT code", "values": {"formation energy": -0.525}, "vCPU_hours": 0.032, "longest_run": "Our DFT code, PBE+D3 relaxation (2 atoms, 2,916 k-points, 5 steps): 5 s on 4 vCPUs (AMD EPYC)", "notes_on_the_results": {"notes": ["Its formation energy is from fcc Pd (space group Fm-3m) and fcc In (space group Fm-3m, not its usual form)."]}}, {"method": "rev-vdW-DF2", "program": "VASP 6.6.1", "values": {"formation energy": -0.491}, "notes_on_the_results": {"notes": ["Its formation energy is from fcc Pd (space group Fm-3m, ferromagnetic in rev-vdW-DF2, unlike the real metal) and tetragonal In (space group I4/mmm)."]}}, {"method": "revPBE+D3", "program": "our DFT code", "values": {"formation energy": -0.535}, "vCPU_hours": 0.033, "longest_run": "Our DFT code, revPBE+D3 relaxation (2 atoms, 6,912 k-points, 4 steps): 6 s on 4 vCPUs (AMD EPYC)", "notes_on_the_results": {"notes": ["Its formation energy is from fcc Pd (space group Fm-3m) and fcc In (space group Fm-3m, not its usual form)."]}}, {"method": "rVV10", "program": "VASP 6.6.1", "values": {"formation energy": -0.447}, "notes_on_the_results": {"notes": ["Its formation energy is from fcc Pd (space group Fm-3m, ferromagnetic in rVV10, unlike the real metal) and fcc In (space group Fm-3m, not its usual form)."]}}, {"method": "vdW-DF-cx", "program": "VASP 6.6.1", "values": {"formation energy": -0.52}}, {"method": "vdW-DF2", "program": "VASP 6.6.1", "values": {"formation energy": -0.331}, "notes_on_the_results": {"notes": ["Its formation energy is from fcc Pd (space group Fm-3m, ferromagnetic in vdW-DF2, unlike the real metal) and tetragonal In (space group I4/mmm)."]}}, {"method": "vdW-DF3-opt2", "program": "VASP 6.6.1", "values": {"formation energy": -0.495}, "notes_on_the_results": {"notes": ["Its formation energy is from fcc Pd (space group Fm-3m, ferromagnetic in vdW-DF3-opt2, unlike the real metal) and tetragonal In (space group I4/mmm)."]}}], "meta-GGAs": [{"method": "LAK", "program": "VASP 6.6.1", "values": {"formation energy": -0.515}, "notes_on_the_results": {"notes": ["Its formation energy is from fcc Pd (space group Fm-3m, ferromagnetic in LAK, unlike the real metal) and tetragonal In (space group I4/mmm)."]}}, {"method": "MS2", "program": "VASP 6.6.1", "values": {"formation energy": -0.572}, "notes_on_the_results": {"notes": ["Its formation energy is from fcc Pd (space group Fm-3m, ferromagnetic in MS2, unlike the real metal) and tetragonal In (space group I4/mmm)."]}}, {"method": "revTPSS", "program": "VASP 6.6.1", "notes": ["In our tests this functional took one or more elements, which it isn't run on, to energies that seem too low by over 0.1 eV per atom. A compound could do the same."], "values": {"formation energy": -0.572}, "notes_on_the_results": {"notes": ["Its formation energy is from fcc Pd (space group Fm-3m, ferromagnetic in revTPSS, unlike the real metal) and tetragonal In (space group I4/mmm)."]}}, {"method": "r²SCAN", "program": "our DFT code", "values": {"formation energy": -0.566, "cohesive energy": 3.82}, "vCPU_hours": 0.046, "longest_run": "Our DFT code, r²SCAN relaxation (2 atoms, 6,912 k-points, 5 steps): 10 s on 4 vCPUs (AMD EPYC)", "notes_on_the_results": {"notes": ["Its formation energy is from fcc Pd (space group Fm-3m, ferromagnetic in r²SCAN, unlike the real metal; the moments lower it by about 10 meV per atom) and tetragonal In (space group I4/mmm)."]}}, {"method": "r²SCAN", "program": "VASP 6.6.1", "values": {"formation energy": -0.563, "cohesive energy": 3.81}, "notes_on_the_results": {"notes": ["Its formation energy is from fcc Pd (space group Fm-3m, ferromagnetic in r²SCAN, unlike the real metal; the moments lower it by about 10 meV per atom) and tetragonal In (space group I4/mmm)."]}}, {"method": "r²SCAN+D3", "program": "our DFT code", "values": {"formation energy": -0.586}, "vCPU_hours": 0.038, "longest_run": "Our DFT code, r²SCAN+D3 relaxation (2 atoms, 6,912 k-points, 5 steps): 8 s on 4 vCPUs (AMD EPYC)", "notes_on_the_results": {"notes": ["Its formation energy is from fcc Pd (space group Fm-3m, ferromagnetic in r²SCAN+D3, unlike the real metal; the moments lower it by about 10 meV per atom) and fcc In (space group Fm-3m, not its usual form)."]}}, {"method": "r²SCAN+D4", "program": "our DFT code", "values": {"formation energy": -0.583}, "vCPU_hours": 0.034, "longest_run": "Our DFT code, r²SCAN+D4 relaxation (2 atoms, 6,912 k-points, 5 steps): 8 s on 4 vCPUs (AMD EPYC)", "notes_on_the_results": {"notes": ["Its formation energy is from fcc Pd (space group Fm-3m, ferromagnetic in r²SCAN+D4, unlike the real metal; the moments lower it by about 10 meV per atom) and fcc In (space group Fm-3m, not its usual form)."]}}, {"method": "r²SCAN+rVV10", "program": "our DFT code", "values": {"formation energy": -0.585, "cohesive energy": 4.13}, "vCPU_hours": 0.039, "longest_run": "Our DFT code, r²SCAN+rVV10 relaxation (2 atoms, 6,912 k-points, 5 steps): 9 s on 4 vCPUs (AMD EPYC)", "notes_on_the_results": {"notes": ["Its formation energy is from fcc Pd (space group Fm-3m, ferromagnetic in r²SCAN+rVV10, unlike the real metal; the moments lower it by about 10 meV per atom) and fcc In (space group Fm-3m)."]}}, {"method": "SCAN", "program": "VASP 6.6.1", "values": {"formation energy": -0.543}, "notes_on_the_results": {"notes": ["Its formation energy is from fcc Pd (space group Fm-3m, ferromagnetic in SCAN, unlike the real metal) and tetragonal In (space group I4/mmm)."]}}], "hybrid functionals": [{"method": "B3LYP", "program": "our DFT code", "values": {"formation energy": -0.567}, "vCPU_hours": 1.6, "longest_run": "Our DFT code, B3LYP relaxation (2 atoms, 1,372 k-points, 5 steps): 3.4 min on 16 vCPUs (Intel Xeon)", "notes_on_the_results": {"notes": ["Its formation energy is from fcc Pd (space group Fm-3m, ferromagnetic in the lowest state that our search found in B3LYP, unlike the real metal) and tetragonal In (space group I4/mmm)."]}}, {"method": "HSE06", "program": "our DFT code", "values": {"formation energy": -0.693}, "vCPU_hours": 0.98, "longest_run": "Our DFT code, HSE06 single point (2 atoms, 1,372 k-points, spin-polarised): 93 s on 16 vCPUs (AMD EPYC)", "notes_on_the_results": {"notes": ["Its formation energy is from fcc Pd (space group Fm-3m, ferromagnetic in the lowest state that our search found in HSE06, unlike the real metal; the moments lower it by about 50 meV per atom) and tetragonal In (space group I4/mmm)."]}}, {"method": "HSE06+D3", "program": "our DFT code", "values": {"formation energy": -0.764}, "vCPU_hours": 1.0, "longest_run": "Our DFT code, HSE06+D3 relaxation (2 atoms, 1,372 k-points, 5 steps): 88 s on 16 vCPUs (AMD EPYC)", "notes_on_the_results": {"notes": ["Its formation energy is from fcc Pd (space group Fm-3m, ferromagnetic in the lowest state that our search found in HSE06+D3, unlike the real metal; the moments lower it by about 50 meV per atom) and fcc In (space group Fm-3m, not its usual form)."]}}, {"method": "HSEsol", "program": "our DFT code", "values": {"formation energy": -0.724}, "vCPU_hours": 1.2, "longest_run": "Our DFT code, HSEsol relaxation (2 atoms, 1,372 k-points, 5 steps): 2.2 min on 16 vCPUs (Intel Xeon)", "notes_on_the_results": {"notes": ["Its formation energy is from fcc Pd (space group Fm-3m, ferromagnetic in the lowest state that our search found in HSEsol, unlike the real metal) and tetragonal In (space group I4/mmm)."]}}, {"method": "PBE0", "program": "our DFT code", "values": {"formation energy": -0.724}, "vCPU_hours": 1.6, "longest_run": "Our DFT code, PBE0 relaxation (2 atoms, 1,372 k-points, 4 steps): 3.4 min on 16 vCPUs (AMD EPYC)", "notes_on_the_results": {"notes": ["Its formation energy is from fcc Pd (space group Fm-3m, ferromagnetic in the lowest state that our search found in PBE0, unlike the real metal) and tetragonal In (space group I4/mmm)."]}}, {"method": "r²SCAN0", "program": "our DFT code", "values": {"formation energy": -0.762}, "vCPU_hours": 1.7, "longest_run": "Our DFT code, r²SCAN0 relaxation (2 atoms, 1,372 k-points, 5 steps): 3.0 min on 16 vCPUs (Intel Xeon)", "notes_on_the_results": {"notes": ["Its formation energy is from fcc Pd (space group Fm-3m, ferromagnetic in the lowest state that our search found in r²SCAN0, unlike the real metal) and tetragonal In (space group I4/mmm)."]}}, {"method": "r²SCANh", "program": "our DFT code", "values": {"formation energy": -0.646}, "vCPU_hours": 1.1, "longest_run": "Our DFT code, r²SCANh single point (2 atoms, 1,372 k-points, spin-polarised): 91 s on 16 vCPUs (AMD EPYC)", "notes_on_the_results": {"notes": ["Its formation energy is from fcc Pd (space group Fm-3m, ferromagnetic in the lowest state that our search found in r²SCANh, unlike the real metal) and tetragonal In (space group I4/mmm)."]}}]}, "without_a_value": [{"methods": ["OFR2 in VASP"], "why": "Our set-up doesn't run it."}]}